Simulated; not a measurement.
{"material": "amorphous Cu₅₀Nb₁₂.₅Ni₁₂.₅Ti₁₂.₅Zr₁₂.₅", "nominal_atomic_percent": {"Cu": 50.0, "Nb": 12.5, "Ni": 12.5, "Ti": 12.5, "Zr": 12.5}, "how_its_cells_were_made": "The learned potential PET-MAD-S 1.6 cooled 6 melts of about 96 atoms (starting temperature 1800 to 2000 K) at 14 to 43 K/ps, with its pressure corrected to DFT's, to 45% of their starting temperature, and then to 300 K in a few ps. VASP, in r²SCAN at one k-point, without spin, then relaxed each glass's atoms and volume at 0 K. So fast a quench leaves more disorder than a real glass has, and the composition may really crystallise or unmix.", "cell": "Number 4 of 6. One cell's values scatter about the glass's.", "atoms_in_the_cell": {"Cu": 48, "Nb": 12, "Ni": 12, "Ti": 12, "Zr": 12}, "structure": {"method": "A learned potential's quench, relaxed in r²SCAN by VASP.", "cubic_cell_side_angstrom": 11.124, "positions_angstrom": {"Cu": [[2.22, 3.84, 1.83], [7.96, 1.99, 10.77], [4.24, 5.19, 1.33], [4.35, 6.92, 7.03], [6.47, 9.28, 1.97], [2.32, 10.88, 7.36], [5.03, 5.38, 9.93], [8.54, 8.13, 6.41], [6.2, 7.87, 5.56], [7.92, 8.13, 10.75], [2.93, 2.29, 6.05], [0.21, 2.75, 2.56], [0.8, 2.9, 4.87], [10.25, 9.19, 4.96], [8.9, 10.58, 6.54], [5.3, 5.43, 5.44], [1.76, 3.55, 8.76], [9.37, 3.98, 11.01], [6.39, 5.01, 7.67], [0.28, 0.27, 5.66], [2.6, 6.73, 5.29], [9.41, 7.67, 8.66], [7.34, 7.46, 3.34], [9.65, 4.28, 4.05], [2.33, 8.31, 7.47], [0.93, 1.84, 7.29], [0.71, 3.42, 11.07], [0.2, 10.51, 3.29], [4.82, 1.6, 4.2], [4.0, 7.51, 9.35], [4.37, 9.72, 8.14], [1.52, 9.31, 5.44], [5.37, 10.29, 4.18], [2.88, 9.58, 3.43], [8.81, 3.07, 2.04], [2.37, 6.24, 2.46], [9.76, 6.87, 3.96], [0.77, 5.36, 4.33], [0.63, 7.58, 9.21], [9.33, 0.58, 9.13], [5.58, 3.1, 9.17], [6.46, 9.88, 6.77], [3.92, 9.07, 5.73], [8.08, 9.72, 8.7], [4.49, 0.28, 6.29], [4.51, 2.67, 2.1], [7.76, 5.63, 9.94], [3.58, 1.65, 8.31]], "Nb": [[3.64, 8.26, 0.85], [7.06, 1.11, 5.68], [6.84, 3.44, 3.82], [11.02, 5.35, 1.91], [5.51, 2.75, 6.48], [6.97, 1.05, 2.49], [11.05, 9.87, 7.88], [10.01, 6.62, 10.97], [10.44, 9.57, 10.49], [6.13, 0.58, 8.8], [10.78, 5.07, 9.01], [7.82, 10.65, 0.07]], "Ni": [[8.79, 5.67, 7.49], [1.72, 4.54, 6.41], [6.0, 5.46, 2.94], [2.15, 6.04, 8.16], [8.17, 3.51, 5.94], [1.94, 1.48, 1.13], [9.63, 1.69, 6.92], [5.65, 1.4, 0.02], [9.06, 10.61, 2.31], [0.92, 7.88, 0.83], [3.55, 0.11, 10.32], [10.6, 2.57, 9.17]], "Ti": [[6.03, 6.96, 0.7], [8.33, 5.64, 1.93], [3.85, 4.42, 7.62], [1.09, 0.75, 9.67], [7.82, 5.81, 5.33], [0.9, 7.97, 3.29], [1.46, 10.28, 1.15], [9.5, 8.37, 1.86], [2.23, 9.35, 9.78], [10.47, 3.95, 6.6], [7.82, 9.74, 4.31], [5.5, 9.57, 10.43]], "Zr": [[2.22, 5.9, 10.78], [3.42, 4.22, 4.15], [3.45, 2.83, 10.75], [0.03, 6.95, 6.5], [6.63, 7.52, 8.37], [6.48, 3.83, 0.63], [10.25, 1.2, 0.69], [4.61, 7.51, 3.49], [4.38, 11.05, 1.67], [2.26, 1.08, 3.73], [8.17, 3.16, 8.48], [9.49, 1.43, 4.19]]}}, "density": {"method": "The volume that VASP's r²SCAN gave after the learned potential's quench.", "known_error": "Against 31 measured amorphous metals it was 3% high on average, and its root-mean-square error in a change was 9%.", "g_per_cm3": 7.89}, "resistivity": {"method": "Calculated by the Kubo–Greenwood formula, in r²SCAN without spin, by our plane-wave PAW DFT code, at 500 eV on a shifted 3×3×3 mesh. The formula's delta function is broadened to a half-width of 0.1 eV at 1/e of its height. The conductivity is averaged over the axes. The structure is VASP's relaxed one, with no thermal motion, so the temperature enters only by the Fermi function. Spin–orbit coupling, localisation beyond the cell, and a real sample's impurities, voids and surfaces are left out.", "known_error": "It narrowly missed our bar on 93 measured amorphous metals with under 40% of Mn, Fe and Co. It was about 10% low on average, and the root-mean-square error of the logarithm was 26% (32% among films), against 53% for one constant. By a split made afterwards, the 71 that are based on transition metals give 21% against 28%, with 83% of clearly different pairs in the right order, where our bar is 85%. All ten that measure over 300 µΩ cm came out at 0.4 to 0.7 of that. Only one of the 93 held nitrogen, and none was a boride or phosphide of an early transition metal.", "at_300_k_microohm_cm": 168.0, "at_other_broadenings_microohm_cm": {"0.05 eV": 179.0, "0.2 eV": 160.0, "0.4 eV": 152.0}, "notes_on_the_results": {"cautions": ["Among the checked alloys that were calculated at 100 to 200 µΩ cm, one constant did as well as this method (22%), so a small difference from another such alloy may not be real."]}}, "density_of_states": {"method": "Our sums over the same levels, in r²SCAN without spin, by our plane-wave PAW DFT code, each broadened by exp(−x²/s²) with s = 0.15 eV, and counting both spins.", "known_error": "It wasn't checked against measurements. A measured Sommerfeld coefficient is larger than the bare one, by the electrons' coupling to vibrations and spins.", "at_the_fermi_level_per_ev_and_atom": 0.72}, "run_times": ["r²SCAN ground state and Kubo–Greenwood sums in our DFT code (96 atoms): 265 s on 16 vCPUs (AMD EPYC)."]}